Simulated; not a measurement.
{"formula": "CuMgMn3O8", "space_group": "C2/m", "property": "magnetic ordering temperature, exchange couplings and magnons", "method": {"name": "r²SCAN+U (U = 3 eV on Cu and 1.7 eV on Mn) fit to collinear orders' energies, with a classical Monte Carlo", "program": "The DFT code and UppASD 6.0.2", "known_error": "On oxides and fluorides with a U it was mostly too low, and came within a quarter of the measured ordering temperature for 7 of 9 in our first test but only 1 of 11 in a second, where it gave 0.1 to 2 times the measured one, and it was far too high for a ferromagnetic iodide."}, "notes": ["The couplings are from the energies of collinear orders, with the relaxed crystal held. 26 runs were made, in cells of up to 26 atoms. The k-meshes have 32 to 64 points.", "Without a U, this fit gave KCuF₃ five times its measured temperature, so with spins on Cu its temperatures may be far too high.", "The Curie–Weiss temperature is much rougher than an ordering temperature, and can have the wrong sign where couplings compete.", "A coupling's neighbours are the number of such pairs that an atom of its first site has, on average.", "With a U the couplings and magnons may still be too strong. Classical spins order too low, which can hide that in the temperature.", "An element's sites are numbered as they come in the structure.", "The remaining notes are on the crystal's structure and ground state.", "In our tests on ten oxides and oxychlorides of divalent Cu, the gap in r²SCAN with a U missed measured ones by 0.4 eV on average, and was from 1.0 too narrow to 0.4 too wide.", "r²SCAN+U can choose the wrong magnetic order, or give one to a crystal that really has none.", "Where Cu is beyond divalent, the gap and the moments can be false: r²SCAN with a U gave both to LaCuO₃, whose films are paramagnetic metals (Wang et al., arXiv:2504.07369, 2025).", "With a U, an order of the d orbitals can distort a crystal far more than it really does."], "caution": "Some of these results are doubtful; see the notes after them.", "structure": {"cell": {"a": 10.08, "b": 5.77, "c": 5.641, "beta": 119.53}, "sites": [["Cu", "2a", 0, 0, 0], ["Mg", "2d", 0, 0.5, 0.5], ["Mn", "2c", 0, 0, 0.5], ["Mn", "4f", 0.25, 0.25, 0.5], ["O", "4i", 0.2196, 0, 0.6972], ["O", "4i", 0.2718, 0, 0.3076], ["O", "8j", 0.0315, 0.2282, 0.2897]], "relaxed_in": "r²SCAN+U (U = 3 eV on Cu and 1.7 eV on Mn)", "starting_structure": "a calculated one from the Materials Project"}, "values": {"curie_temperature_K": null, "mean_field_temperature_K": 162, "curie_weiss_temperature_K": 102, "model_keeps_the_order": true, "magnon_bandwidth_meV": 62, "mean_spins_with_what_they_induce_μB": {"Cu": 1.0, "Mn1": 3.0, "Mn2": 3.0}, "chief_couplings": [{"pair": "Cu–Mn1", "distance_Å": 2.82, "neighbours": 2, "spins": "opposed", "J_meV": 2.5}, {"pair": "Mn2–Mn2", "distance_Å": 2.88, "neighbours": 2, "spins": "parallel", "J_meV": 8.5}, {"pair": "Mn2–Mn2", "distance_Å": 5.64, "neighbours": 2, "spins": "parallel", "J_meV": -1.9}, {"pair": "Mn1–Mn2", "distance_Å": 2.9, "neighbours": 4, "spins": "parallel", "J_meV": 9.6}, {"pair": "Cu–Mn2", "distance_Å": 3.06, "neighbours": 4, "spins": "opposed", "J_meV": -9.0}, {"pair": "Cu–Cu", "distance_Å": 5.77, "neighbours": 2, "spins": "parallel", "J_meV": -2.8}]}, "ground_state": {"method": "r²SCAN+U", "program": "dft", "energy_above_hull_meV_per_atom": 48, "magnetic_order": "ferrimagnetic"}, "notes_on_the_results": {"notes": ["They are fitted to E = −Σ J e·e over pairs of unit vectors, so a positive J favours parallel spins. There are 16 couplings, out to 5.8 Å, which take in those of longer bonds. Of the couplings, 10 are too small to tell from none, and taken as none. The fit has no separate term for one bond within that reach, at 5.77 Å, so its coupling is either missing or taken in by others. The fit misses the energies by 0.92 meV per spin, where those energies span 38 meV per spin. With only 7 of the couplings it misses by 1.2, so the others may be standing in for something else, and the results are rough.", "All of one atom's couplings add up to: Cu +25.3, Mn1 +33.6, Mn2 +50.3 meV. In such a sum each counts as positive where it favours this order. In the model, parallel spins lie 15 meV per spin above this order, with the structure held.", "This order isn't quite stable in the model, but cooling it in UppASD finds nothing that is lower by a thousandth of its energy.", "In a classical Monte Carlo (UppASD) it orders at 79 K, against 162 K in mean field. In one direction the order has next to no stiffness, so the Monte Carlo's figure depends much on the shape of the sample that was simulated, and isn't given as a value. In a ferrimagnet the Curie–Weiss temperature describes only the susceptibility far above the transition, and says little about the transition itself.", "The magnons are from linear spin-wave theory without anisotropy, and some spins twist almost freely, at least in one direction, so no stiffness is given for the long waves.", "With the same couplings, quantum spins that all had one S would have mean-field and Curie–Weiss temperatures (S + 1)/S times as large as these classical ones. But the model's moments differ in size, and if the real spins do too, no such factor holds.", "The remaining notes are on the crystal's structure and ground state.", "The crystal's relaxation began in space group R-3m with 13 atoms in the primitive cell, and didn't keep that symmetry."]}, "run_times": {"this_property": ["r²SCAN+U single point, 13 runs (spin-polarised): from 14 s (13 atoms, 4×4×4 k-mesh) to 79 s (26 atoms, 32 k-points) on 4 vCPUs (Intel Xeon), summing to 9.6 min.", "r²SCAN+U single point, 13 runs (26 atoms, spin-polarised): from 6 s to 45 s (both of those: 36 k-points) on 16 vCPUs, summing to 3.5 min.", "UppASD, classical Heisenberg Monte Carlo temperature scan with the model's ground state and spin waves (4 spins and 15 couplings per cell, supercells of some thousands of spins): 26 s on 16 vCPUs (Intel Xeon).", "Together these used 1.7 vCPU-hours."]}}